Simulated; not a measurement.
{"material": "amorphous Sc₄₀Hf₃₁Al₂₉ oxide", "family": "amorphous high-κ oxides", "design": {"base": "Hf", "second": "Al", "second_percent": 29, "third": "Sc", "third_percent": 40, "fourth": null, "fourth_percent": 0, "nitrogen": 0}, "nominal_atomic_percent": {"Al": 10.92, "Hf": 11.68, "O": 62.34, "Sc": 15.07}, "method": "One cell of this glass, which learned potentials quenched from the melt and DFT then relaxed. One cell's values scatter about the glass's. Springs kept the hot anions from pairing. So fast a quench leaves more disorder than a real glass has, and the composition may really crystallise or unmix. VASP then calculated the cells in r²SCAN+rVV10 at one k-point, without spin. A cell counts as relaxed if no force is over 0.15 eV/Å. A learned potential proposes how the ions follow a strain or a field, and directions in which it slides are pinned. That can leave one cell's modulus a fifth too high. The moduli are Voigt's averages, an upper bound. Neighbours are counted within 1.32 times the cation's usual distance to its three nearest anions, and their means are over the cations. The mean bond length averages each kind of bond's median. The formation energy is from the elements' crystals and molecules, whose runs had their own cutoff and k-meshes, with no correction. The electrons' responses are plain r²SCAN's. The spectrum is of independent electrons on a finer mesh, with the empty bands raised by HSE06's shift. Tauc's line is fitted where α is 30,000 to 200,000 per cm, and no gap is given where it ends well below the cells' lowest transitions. The index is at 633 nm, from ε∞ in a finite field, with that spectrum's dispersion.", "check_against_measurements": {"summary": "Against measurements on dense films and bulk glasses of oxides and oxynitrides, this method's mean error, and its root-mean-square error in a change, were: density 1% low and 5% (45 cases); Young's modulus 18% low and 21% (29 cases); index 1% high and 3% (34 cases); dielectric constant κ 3% low and 37% (76 cases); Tauc gap 13% low and 23% (31 cases, and 1 with no value). Over amorphous materials of all sorts, they were 1% high and 2% for 50 bond lengths, and 1% high and 13% for 53 coordination numbers. No formation energy or thermal conductivity was compared.", "properties": {"density": {"bar": "met", "least_change_taken_as_resolved": "12%"}, "Young's modulus": {"bar": "missed, with an error in a change of 21% (23% among films), against a bar of 11% and 64% for predicting no change", "least_change_taken_as_resolved": "26%"}, "refractive index": {"bar": "missed, with an error in a change of 4.1% among films, against a bar of 3.5% and 19% for predicting no change", "least_change_taken_as_resolved": "7%"}, "dielectric constant κ": {"bar": "missed, with an error in a change of 37% (45% among films), against a bar of 15% and 90% for predicting no change", "least_change_taken_as_resolved": "57%"}, "Tauc gap": {"bar": "missed, with an error in a change of 23%, against a bar of 9% and 39% for predicting no change", "least_change_taken_as_resolved": "26%"}, "mean bond length": {"bar": "missed, with an error in a change of 2.7% among films, against a bar of 2% and 22% for predicting no change", "least_change_taken_as_resolved": "4%"}, "mean coordination number": {"bar": "missed, with an error in a change of 13% (15% among films), against a bar of 10% and 69% for predicting no change", "least_change_taken_as_resolved": "17%"}}}, "atoms_in_the_cell": {"Al": 11, "Hf": 12, "O": 63, "Sc": 15}, "density_g_per_cm3": 5.97, "youngs_modulus_gpa": 141.873, "mean_coordination": 5.868, "mean_bond_length_angstrom": 2.056, "formation_energy_ev_per_atom": -3.635, "bulk_modulus_gpa": 125.478, "shear_modulus_gpa": 54.086, "failures": [], "structure_from_the_learned_potential": {"cubic_cell_side_angstrom": 10.474, "positions_angstrom": {"Al": [[7.96, 8.625, 5.054], [2.817, 7.119, 6.694], [3.092, 4.274, 1.72], [0.941, 5.066, 5.298], [0.263, 3.186, 2.979], [8.501, 1.895, 6.664], [8.847, 9.318, 7.642], [5.419, 9.256, 2.879], [0.332, 6.089, 2.099], [4.585, 3.465, 5.765], [1.723, 2.342, 5.794]], "Hf": [[5.79, 4.038, 3.194], [0.26, 9.27, 1.68], [3.632, 4.647, 8.944], [1.841, 2.092, 10.378], [8.053, 3.476, 0.782], [8.243, 5.337, 5.744], [6.226, 0.737, 5.17], [6.893, 9.341, 0.153], [3.605, 9.669, 10.218], [7.852, 6.505, 2.498], [6.223, 7.1, 7.705], [9.03, 6.492, 9.83]], "O": [[4.622, 0.319, 3.762], [5.62, 5.677, 9.103], [3.571, 3.47, 0.178], [7.071, 7.16, 5.639], [0.999, 7.577, 2.987], [1.072, 3.794, 6.456], [3.249, 2.577, 5.066], [2.552, 6.017, 7.989], [6.892, 9.639, 4.037], [1.707, 2.947, 1.951], [7.253, 9.544, 6.595], [2.174, 8.627, 0.862], [6.252, 3.115, 10.137], [8.215, 7.473, 8.22], [4.778, 8.51, 1.175], [10.312, 9.147, 8.733], [0.348, 4.852, 3.611], [9.293, 2.662, 2.252], [4.55, 7.409, 6.517], [9.601, 0.802, 7.485], [8.82, 9.609, 0.928], [3.514, 6.312, 10.346], [3.362, 0.843, 1.112], [7.816, 10.061, 8.993], [2.157, 6.292, 5.231], [8.376, 4.584, 9.466], [0.651, 2.211, 4.371], [10.384, 7.403, 0.693], [1.965, 3.454, 8.825], [9.589, 9.03, 5.872], [9.732, 10.157, 3.212], [0.238, 5.832, 9.055], [3.972, 8.305, 3.814], [4.752, 0.098, 6.401], [2.467, 0.628, 9.134], [9.273, 5.349, 1.43], [6.846, 1.776, 7.3], [1.842, 10.311, 3.715], [6.762, 5.212, 6.995], [5.313, 0.361, 9.883], [6.761, 2.499, 2.277], [4.813, 4.944, 4.837], [1.858, 5.575, 1.502], [8.941, 7.508, 3.84], [5.611, 8.525, 9.052], [8.836, 3.623, 6.843], [4.287, 5.595, 2.304], [1.912, 8.586, 6.209], [4.636, 3.622, 7.508], [7.593, 4.989, 3.916], [2.713, 8.573, 8.735], [10.094, 6.092, 5.935], [8.075, 1.484, 0.358], [0.631, 0.465, 0.661], [6.338, 10.422, 1.753], [6.2, 7.454, 2.968], [1.639, 0.673, 6.254], [5.936, 2.712, 4.881], [6.672, 4.994, 1.528], [10.337, 2.545, 9.789], [7.389, 7.334, 0.54], [4.21, 3.013, 2.522], [8.367, 1.244, 5.027]], "Sc": [[6.672, 3.714, 8.319], [9.51, 0.614, 9.782], [5.385, 6.432, 0.572], [0.06, 3.955, 8.344], [8.215, 0.816, 2.32], [3.209, 9.862, 5.126], [1.433, 9.903, 7.854], [5.158, 6.855, 4.654], [6.005, 0.013, 8.008], [3.004, 7.323, 2.204], [5.298, 1.842, 0.889], [0.425, 7.711, 4.934], [1.752, 7.086, 9.76], [2.93, 1.439, 3.033], [10.368, 0.388, 4.906]]}}, "structure_relaxed_by_dft": {"cubic_cell_side_angstrom": 10.465, "positions_angstrom": {"Al": [[7.96, 8.612, 5.043], [2.824, 7.117, 6.667], [3.099, 4.27, 1.732], [0.947, 5.065, 5.306], [0.256, 3.187, 2.99], [8.497, 1.891, 6.665], [8.837, 9.281, 7.64], [5.419, 9.243, 2.872], [0.33, 6.09, 2.114], [4.579, 3.455, 5.765], [1.729, 2.34, 5.787]], "Hf": [[5.796, 4.025, 3.19], [0.257, 9.262, 1.687], [3.607, 4.657, 8.941], [1.821, 2.107, 10.39], [8.064, 3.466, 0.772], [8.248, 5.34, 5.735], [6.222, 0.73, 5.162], [6.886, 9.334, 0.151], [3.58, 9.683, 10.216], [7.851, 6.487, 2.48], [6.213, 7.081, 7.683], [9.023, 6.496, 9.819]], "O": [[4.628, 0.318, 3.752], [5.592, 5.66, 9.091], [3.564, 3.492, 0.181], [7.072, 7.146, 5.623], [1.006, 7.588, 2.984], [1.103, 3.797, 6.461], [3.253, 2.554, 5.045], [2.548, 6.035, 7.973], [6.894, 9.626, 4.027], [1.708, 2.95, 1.975], [7.246, 9.526, 6.584], [2.161, 8.63, 0.849], [6.251, 3.107, 10.138], [8.211, 7.459, 8.189], [4.77, 8.509, 1.169], [10.308, 9.105, 8.74], [0.317, 4.858, 3.627], [9.293, 2.646, 2.24], [4.554, 7.4, 6.491], [9.6, 0.783, 7.473], [8.808, 9.591, 0.937], [3.488, 6.335, 10.362], [3.36, 0.855, 1.103], [7.819, 10.043, 8.982], [2.168, 6.289, 5.209], [8.361, 4.595, 9.447], [0.619, 2.223, 4.394], [10.367, 7.391, 0.713], [1.938, 3.472, 8.845], [9.581, 9.01, 5.875], [9.718, 10.138, 3.228], [0.243, 5.839, 9.053], [3.974, 8.301, 3.8], [4.743, 0.091, 6.396], [2.434, 0.644, 9.138], [9.276, 5.337, 1.417], [6.843, 1.773, 7.296], [1.845, 10.313, 3.706], [6.762, 5.195, 6.984], [5.315, 0.343, 9.87], [6.771, 2.488, 2.279], [4.809, 4.929, 4.835], [1.866, 5.566, 1.552], [8.944, 7.486, 3.836], [5.636, 8.497, 9.039], [8.849, 3.617, 6.812], [4.305, 5.588, 2.311], [1.912, 8.579, 6.199], [4.613, 3.617, 7.509], [7.578, 4.988, 3.914], [2.722, 8.592, 8.712], [10.102, 6.094, 5.957], [8.043, 1.461, 0.354], [0.615, 0.48, 0.674], [6.325, 10.417, 1.752], [6.208, 7.458, 2.945], [1.64, 0.671, 6.239], [5.932, 2.705, 4.883], [6.68, 4.985, 1.519], [10.294, 2.557, 9.791], [7.387, 7.322, 0.525], [4.219, 3.005, 2.508], [8.352, 1.227, 5.029]], "Sc": [[6.648, 3.713, 8.318], [9.496, 0.616, 9.778], [5.381, 6.429, 0.563], [0.049, 3.969, 8.335], [8.206, 0.808, 2.324], [3.211, 9.854, 5.119], [1.417, 9.908, 7.839], [5.154, 6.838, 4.626], [6.002, 0.007, 7.999], [3.001, 7.306, 2.182], [5.315, 1.826, 0.89], [0.428, 7.704, 4.929], [1.736, 7.121, 9.722], [2.946, 1.437, 3.03], [10.342, 0.396, 4.916]]}}, "run_times": ["melt and quench on the learned potential PET-MAD-S 1.6 (with VASP's single points, to correct its pressure), 6 runs (98 to 101 atoms): 7,280 to 10,191 s each on 4 vCPUs (AMD EPYC).", "r²SCAN+rVV10 relaxation in VASP, 6 runs (98 to 101 atoms): 362 to 2,860 s each on 16 vCPUs (AMD EPYC, Intel Xeon).", "r²SCAN response to a field in VASP, 4 runs (98 to 101 atoms): 770 to 2,169 s each on 16 vCPUs (AMD EPYC, Intel Xeon).", "r²SCAN+rVV10 force constants in VASP, 4 runs (98 to 101 atoms): 756 to 1,301 s each on 16 vCPUs (AMD EPYC).", "r²SCAN+rVV10 elastic constants in VASP, 6 runs (98 to 101 atoms): 818 to 2,584 s each on 16 vCPUs (AMD EPYC, Intel Xeon).", "HSE06 levels in VASP, 4 runs (98 to 101 atoms): 169 to 331 s each on 16 vCPUs (AMD EPYC, Intel Xeon).", "r²SCAN optical spectrum in VASP, 4 runs (98 to 101 atoms): 547 to 1,132 s each on 16 vCPUs (AMD EPYC)."]}